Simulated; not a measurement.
{"formula": "Ag3NbTe2S2", "space_group": "Cmm2", "property": "orbital make-up of the electronic states", "method": {"name": "r²SCAN+rVV10, with Löwdin's projections of the states", "program": "our DFT code", "known_error": "In our tests on 61 crystals, our DFT code and VASP agreed within 0.05 eV on a centre and 1 point on a share nine times in ten, but another choice of orbitals often changes a share by 10 to 60% of itself, and typically moves a centre by 0.1 eV, or by 0.3 for an early metal's d and 0.7 for a metal's p."}, "notes": ["Our DFT code projects the states on free atoms' orbitals, made orthogonal by Löwdin's method, and our own script averages over energy, so counts and shares are approximate.", "A shell's centre is the mean energy of the middle 80% of its filled states, over all its element's atoms, and its marks are the means around their 10% and 90% points. Its count includes its share of the bonds, so a formally empty shell has one too.", "Energies are from the valence-band top, and states are counted down to −12 eV, or −17 for Nb 4d, Te 5s, Te 5p and S 3p. A shell may have gaps between its marks, so its centre is a mean and needn't be a level. Weight in a distant band can pull a mark far out, and the centre too.", "The shares of the highest filled and the lowest empty state are means over any states that are degenerate with them. Those within 0.3 eV can differ, since a flatter band nearby can outweigh that state.", "The rest of the states lies in shells that aren't named, such as most elements' outer s, or in no orbital, as between the atoms. Most metals' empty p shells aren't projected on, so their neighbours' counts and shares take in part of that weight.", "These states are calculated without spin–orbit coupling, which would split Te 5p.", "The remaining notes are on the crystal's structure and ground state.", "r²SCAN+rVV10 puts Cu's and Ag's filled d levels too high, so such a compound's gap is typically 0.6 to 1.1 eV too narrow, and can close."], "structure": {"cell": {"a": 8.4, "b": 9.036, "c": 6.126}, "sites": [["Ag", "2a", 0, 0, 0], ["Ag", "4c", 0.25, 0.25, 0.4954], ["Nb", "2a", 0, 0, 0.4981], ["Te", "4d", 0.267, 0, 0.7504], ["S", "4e", 0, 0.2091, 0.2779]], "relaxed_in": "r²SCAN+rVV10", "starting_structure": "a calculated one from the Open Quantum Materials Database"}, "values": {"filled_shells": {"Ag 4d": {"electrons_per_atom": 9.8, "centre_eV": -4.28, "lower_mark_eV": -5.4, "upper_mark_eV": -2.4}, "Nb 4d": {"electrons_per_atom": 4.1, "centre_eV": -3.21, "lower_mark_eV": null, "upper_mark_eV": -1.6}, "Te 5s": {"electrons_per_atom": 1.8, "centre_eV": -11.21, "lower_mark_eV": -11.4, "upper_mark_eV": -7.2}, "Te 5p": {"electrons_per_atom": 4.4, "centre_eV": -2.54, "lower_mark_eV": -4.9, "upper_mark_eV": -0.7}, "S 3p": {"electrons_per_atom": 4.6, "centre_eV": -3.58, "lower_mark_eV": -5.5, "upper_mark_eV": -1.1}}, "shares_within_0.3_eV_of_the_valence_band_top_percent": {"Te 5p": 53, "S 3p": 22, "Ag 4d": 19, "Nb 4d": 2, "the rest": 3}, "shares_within_0.3_eV_of_the_conduction_band_bottom_percent": {"Nb 4d": 57, "Te 5p": 18, "S 3p": 10, "Ag 4d": 6, "Te 5s": 1, "the rest": 9}, "shares_of_the_highest_filled_state_percent": {"Te 5p": 60, "Ag 4d": 18, "S 3p": 18, "Nb 4d": 1, "the rest": 2}, "shares_of_the_lowest_empty_state_percent": {"Nb 4d": 58, "Te 5p": 14, "S 3p": 9, "Ag 4d": 6, "Te 5s": 1, "the rest": 12}}, "ground_state": {"method": "r²SCAN+rVV10", "program": "our DFT code", "energy_above_hull_meV_per_atom": 137, "magnetic_order": "none"}, "notes_on_the_results": {"notes": ["Part of Nb 4d lies far down, among the s bands, which pull its lower mark down to −7.8 eV, so that isn't given as a value."]}, "run_times": {"this_property": ["Our DFT code, r²SCAN+rVV10 single point with density of states (8 atoms, 4×4×4 k-mesh, 9×9×9 k-mesh for the density of states): 26 s on 16 vCPUs (AMD EPYC)."]}}